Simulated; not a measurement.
{"formula": "Tb7RhI12", "space_group": "R-3", "property": "point defect", "of": {"defect": "Se on I's site", "site": ["I", "18f", 0.0507, 0.1817, 0.8401]}, "method": {"name": "r²SCAN+rVV10 supercell at one k-point, searched from several starting structures in PBEsol, corrected for its size, and set against HSE06's band edges", "program": "VASP 6.6.1, with our DFT code for the band edges and the permittivity, our DFT code for the search for higher spins, and pydefect 0.10.1 for the correction", "known_error": "Twenty-four acceptors' levels were 0.26 eV from measured ones on average, and mostly too deep; formation energies were 0.5 eV off for Schottky and Frenkel pairs, nearly all in halides, and a like calculation of neutral oxygen vacancies was 0.8 eV off."}, "notes": ["I₂ is taken as no richer than at 1000 K and 1 bar, and all else is at 0 K.", "Only the nearest neighbours are listed, so longer bonds may be left out.", "The remaining notes are on the crystal's structure and ground state.", "Tb is calculated as trivalent, with its 4f electrons held in the core, so their moment and levels are left out. Its PAW file is pslibrary's, regenerated with an added f projector that was set by agreement with VASP.", "The ground state's values with spin–orbit coupling are our DFT code's without it, plus the changes that VASP finds in r²SCAN, since our DFT code can't add it with our PAW files that hold 4f electrons in the core."], "caution": "Some of these results are doubtful; see the notes after them.", "values": {"host_band_gap_eV": 0.45, "stable_charges": null, "transition_levels": [{"charges": "0/-1", "above_valence_band_eV": null, "below_conduction_band_eV": null}], "formation_energy_with_fermi_level_at_valence_band_top_eV": {"0": null, "-1": 1.05}, "formation_energy_with_fermi_level_in_mid_gap_eV": 0.83, "growth_for_these_energies": {"favours_the_defect": "most", "chemical_potentials_from_elements_at_0_K_eV": {"Se": -3.81, "I": -1.97}, "in_equilibrium_with": ["solid Tb₆RhI₁₀ (structure by analogy)", "solid TbI₃ (structure by analogy)", "solid Tb₂SeI₂ from Alexandria"]}}, "structure": {"cell": {"a": 15.436, "c": 10.733}, "sites": [["Tb", "3a", 0, 0, 0], ["Tb", "18f", 0.0442, 0.16, 0.3591], ["Rh", "3b", 0, 0, 0.5], ["I", "18f", 0.016, 0.5876, 0.16], ["I", "18f", 0.0507, 0.1817, 0.8401]], "relaxed_in": "r²SCAN+rVV10", "starting_structure": "a calculated one from the Materials Project"}, "ground_state": {"method": "r²SCAN+rVV10", "program": "our DFT code", "energy_above_hull_meV_per_atom": 0, "magnetic_order_without_4f_moments": "none"}, "notes_on_the_results": {"notes": ["Charges from +1 to −1 were calculated, in a supercell of 60 atoms whose images lie 10.7 Å apart. There, at one mean-value k-point, away from Γ, VASP relaxed nine defect structures with PBEsol, and then, with r²SCAN+rVV10, the best at each charge that the defect held. A relaxation stops, often at its first step in the second functional, once it is predicted to gain under 4 meV more in the first or 8 meV in the second, and that gain is counted. One that runs out of steps may have up to 50 meV left. The size correction (after Kumagai and Oba) uses a static permittivity of 10.1 to 18.6 by axis, from our DFT code's perturbation theory with r²SCAN. That functional gives this crystal a direct gap of only 0.19 eV, so the permittivity is a rough one, from a coarse k-mesh that avoids the points of high symmetry. Of two sites it is on the one that is lowest at a charge of −1, by 0.54 eV in PBEsol. Its other charges were started only there, and on another site its levels may differ.", "Aligned by the mean electrostatic potential, HSE06's valence-band top lies 0.13 eV below r²SCAN+rVV10's, and its conduction-band bottom 0.18 eV above r²SCAN+rVV10's, whose gap is 0.14 eV with the supercell's settings. These values leave out spin–orbit coupling, which hardly changes the ground state's gap. The 4f electrons of Tb are held in the core, so any band edge, level or trapping that they would bring is left out. Unless it is said below, a deep level stays put while those edges move, so its depth changes by that edge's shift.", "The level (0/−1) isn't settled: at a charge of 0, not every starting structure settled in the search for a distortion that traps its hole. It isn't known whether the defect can turn positive.", "At a charge of −1, it has 3 Tb at 2.68 to 2.86 Å, where I had 3 Tb at 3.04 to 3.20 Å, and lies 0.3 Å off the site.", "Where a closed shell's last filled and first empty orbitals lay close in energy and were at least partly localised, our DFT code relaxed it in r²SCAN+rVV10 both without spin and as a triplet. For the charge of −1, where they lay 0.15 eV apart, the triplet puts an electron into the conduction band, and so isn't counted as a state of the defect; its total energy is 0.07 eV higher than the closed shell's. With the true, wider gap the defect might hold such a triplet, so the spin at −1 is unsure in r²SCAN+rVV10. No state with opposed spins and no net moment was sought.", "This method gives each carrier all of its band edge's move from r²SCAN to HSE06, or none of it, though a carrier may really take a part. Carriers in a wide orbital are given all of it, which raises the calculated state by 0.3 eV at a charge of +1, and may be too much. So the energy at a charge of +1 turns on that, and isn't settled. That leaves the list of stable charges unsettled.", "These further numbers aren't settled. A state at a charge of 0 isn't counted, since a carrier might trap itself more deeply. If it is counted, then by r²SCAN+rVV10's own states, at +1, 0 and −1, (0/−1) lies 0.12 eV below the conduction-band bottom. The formation energy in mid-gap is then 0.72 eV, under the conditions of growth that favour the defect most.", "These numbers aren't settled, and are only for information. The charges that came out stable are 0 and −1. With the Fermi level at the valence-band top, the formation energy came out at 0.99 eV at a charge of +1 and 0.95 eV or less at 0. A bound isn't a run's energy, but that of the next charge with a weakly bound carrier added.", "The remaining notes are on the crystal's structure and ground state.", "The ground state's band edges weren't searched for again with spin–orbit coupling, so its gap with that may be too wide.", "In r²SCAN+rVV10, a gap as narrow as this crystal's is often half the real one, or less."]}, "run_times": {"this_property": ["Our DFT code, r²SCAN single point (20 atoms, 3×3×3 k-mesh): 43 s on 4 vCPUs (Intel Xeon).", "Our DFT code, r²SCAN single point (20 atoms, 4×4×4 k-mesh): 16 s on 16 vCPUs (Intel Xeon).", "Our DFT code, r²SCAN single point with band energies, 3 runs (20 atoms, 28 k-points): from 14 s (bands at 15 k-points) to 22 s (bands at 46 k-points) on 16 vCPUs (AMD EPYC), summing to 55 s.", "Our DFT code, r²SCAN single point with band energies (20 atoms, 3×3×3 k-mesh, bands at 4 k-points): 22 s on 4 vCPUs (Intel Xeon).", "Our DFT code, HSE06 single point with band energies, 2 runs (20 atoms, 3×3×3 k-mesh): 8.9 min (bands at 4 k-points) and 14 min (bands at 9 k-points) on 32 vCPUs (Intel Xeon).", "Our DFT code, HSE06 single point (20 atoms, 3×3×3 k-mesh): 2.7 min on 32 vCPUs (Intel Xeon).", "Our DFT code, r²SCAN DFPT permittivity and Born charges with their ground state (20 atoms, 3×3×3 k-mesh): 8.7 min on 16 vCPUs (AMD EPYC).", "Our DFT code, r²SCAN DFPT Γ-point phonons with their ground state (20 atoms, 3×3×3 k-mesh): 59 min on 16 vCPUs (Intel Xeon).", "pydefect, finite-size charge corrections, 10 runs: 2 to 4 s each on 4 vCPUs, summing to 26 s.", "Our DFT code, r²SCAN+rVV10 relaxation of a supercell's atoms, to compare its spins (60 atoms, 1 k-point, 2 steps): 4.5 min on 4 vCPUs (Intel Xeon).", "Our DFT code, r²SCAN+rVV10 relaxation of a supercell's atoms, to compare its spins (60 atoms, 1 k-point, spin-polarised, 3 steps): 4.9 min on 16 vCPUs (Intel Xeon).", "Its runs, timed or not, include those on the perfect crystal, and any on an element, but not those behind its hull of competing phases."]}}